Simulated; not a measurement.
{"formula": "MnV4S8", "space_group": "F-43m", "property": "Bader charges", "method": {"name": "r²SCAN, with Bader's analysis of the density", "program": "our DFT code", "known_error": "In our tests on over 100 crystals, our DFT code's and VASP's mean charges of an element differed by 0.01 e in the median, and by about 0.3 e at most, in perchlorates, where our DFT code's match a calculation with all the electrons."}, "notes": ["Sites are numbered by element in the order of the structure's list, and are given only where an element's atoms differ by 0.05 e or more.", "A Bader charge is not an oxidation state: in a salt it's usually smaller, and in an alloy it also counts how the atoms share the space.", "Our own script averages the atoms' charges, and gives any maximum of the density on a bond between two like atoms of a non-metal or metalloid to those atoms.", "The remaining notes are on the crystal's structure and ground state.", "r²SCAN can choose the wrong magnetic order, or give one to a crystal that really has none."], "caution": "The crystal's structure or ground state is in some doubt; see the notes after the results.", "structure": {"cell": {"a": 9.83}, "sites": [["Mn", "4a", 0, 0, 0], ["V", "16e", 0.3891, 0.3891, 0.3891], ["S", "16e", 0.137, 0.137, 0.137], ["S", "16e", 0.6252, 0.6252, 0.6252]], "relaxed_in": "r²SCAN", "starting_structure": "a calculated one from the Alexandria database"}, "values": {"mean_charges_e": {"Mn": 1.25, "V": 1.56, "S": -0.93}, "charges_of_unlike_sites_e": {"S1": -0.99, "S2": -0.88}, "mean_basin_volumes_Å3": {"Mn": 13.2, "V": 9.3, "S": 23.4}}, "ground_state": {"method": "r²SCAN", "program": "our DFT code", "energy_above_hull_meV_per_atom": 0, "magnetic_order": "ferromagnetic"}, "notes_on_the_results": {"notes": ["The remaining notes are on the crystal's structure and ground state.", "Without a U, the gap in r²SCAN of a compound with moments on an open d shell can be several times too narrow."]}, "run_times": {"this_property": ["Our DFT code, r²SCAN single point with Bader charges (13 atoms, 6×6×6 k-mesh, spin-polarised): 60 s on 4 vCPUs (Intel Xeon)."]}}